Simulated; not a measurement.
{"formula": "Al(SH)S", "space_group": "Pm", "property": "relaxed structure and formation energy", "method": {"name": "r²SCAN+rVV10", "program": "dft", "known_error": "On molecular and organic crystals with hydrogen in our tests, none with a Hubbard U, it put 14 formation energies 0.1 eV per atom below their measured enthalpies, and made volumes 5% too small, on average. Its competing phases and elements may have used any of our builds. Put on one zero, their energies agreed within 0.13 meV per atom in nine of ten, but about one magnetic run in fifty ended in another state."}, "notes": ["A learned potential took the relaxation's first steps, and DFT finished it. No distortion of lower symmetry was looked for, except any that an order of spins or orbitals brings, so the crystal may be unstable against one.", "The hull is built from a list of measured and predicted phases of these elements, in the same method. Most of those were relaxed by a learned potential and then loosely by DFT, which in a few left the potential's cell as it was.", "The formation energy leaves out zero-point energy, which matters with so much hydrogen.", "A label such as H1 counts that element's sites, in the structure's order.", "The formation energy is relative to fcc Al, H₂ molecules and orthorhombic S₈.", "Our list of phases has no other structure of this formula, so none was compared.", "The gap in r²SCAN+rVV10 is typically 20 to 30% too narrow, by our tests."], "structure": {"cell": {"a": 5.156, "b": 5.856, "c": 5.126, "beta": 89.88}, "sites": [["Al", "2c", 0, 0.2499, 0], ["H", "1a", 0.0912, 0, 0.555], ["H", "1b", 0.4557, 0.5, 0.0504], ["S", "1a", 0.2622, 0, 0.7637], ["S", "1a", 0.787, 0, 0.2449], ["S", "1b", 0.2613, 0.5, 0.2379], ["S", "1b", 0.7827, 0.5, 0.7608]], "relaxed_in": "r²SCAN+rVV10", "before_relaxation": {"source": "a calculated one from the Open Quantum Materials Database", "space_group": "Pm", "cell": {"a": 5.293, "b": 5.894, "c": 5.304, "beta": 90.13}, "sites": [["Al", "2c", 0, 0.25, 0], ["H", "1a", 0.0723, 0, 0.5567], ["H", "1b", 0.4564, 0.5, 0.038], ["S", "1a", 0.2446, 0, 0.7598], ["S", "1a", 0.8032, 0, 0.247], ["S", "1b", 0.2638, 0.5, 0.2213], ["S", "1b", 0.7754, 0.5, 0.7778]]}}, "values": {"formation_energy_eV_per_atom": -0.807, "energy_above_hull_meV_per_atom": 46, "cohesive_energy_eV_per_atom": 3.87, "band_gap_eV": 3.98, "gap_is_direct": false, "least_direct_gap_eV": 4.19, "density_g_per_cm3": 1.98, "volume_Å3_per_atom": 19.35, "magnetic_order": "none", "dimensions_of_bonding": 1, "is_polar": true, "nearest_neighbours_Å": {"H–S": 1.39, "Al–S": 2.22}, "neighbours": {"Al": "4 S (2 at 2.22, 1 at 2.33 and 1 at 2.34 Å) [AlS₄ tetrahedron, angles 100 to 120°]", "H1 and H2": "1 S at 1.39 Å, facing 1 S at 2.24 Å (S–H···S 175 to 178°)", "S1 and S3": "1 H at 1.39 Å and 2 Al at 2.33 to 2.34 Å (Al–S–Al 78°)", "S2 and S4": "2 Al at 2.22 Å (83° apart)"}, "shortest_distances_of_other_pairs_Å": {"Al–Al": 2.93}, "lowest_mixture_of_other_formulas": [{"formula": "Al2S3", "space_group": "I4_1/amd", "share_of_atoms": 0.625, "formation_energy_eV_per_atom": -1.26, "structure_is_from": "the Materials Project"}, {"formula": "H2S", "space_group": "Pbcm", "share_of_atoms": 0.375, "formation_energy_eV_per_atom": -0.175, "structure_is_from": "the Materials Project"}], "energy_above_that_mixture_meV_per_atom": 46}, "notes_on_the_results": {"notes": ["Through its 4 S, Al shares edges with 2 Al.", "The strongest bonds, judged by their lengths, form chains, and the shortest contact between those is H–S at 2.24 Å. Between atoms other than H it is S–S at 3.62 Å.", "No moments survive from a start with parallel spins.", "The band gap is indirect, from a point near k = (0.5, 0.4, 0.5) to Γ. The least direct gap lies at Γ. Here k is in the reciprocal axes of the conventional cell."]}, "run_times": {"relaxation_and_ground_state": ["The learned potential PET-MAD, first guess at the structure, which DFT may not use (8 atoms): 15 s on 4 vCPUs (AMD EPYC).", "r²SCAN+rVV10 single point (8 atoms, 54 k-points, spin-polarised): 10 s on 4 vCPUs (Intel Xeon).", "r²SCAN+rVV10 relaxation (8 atoms, 54 k-points, 9 steps): 26 s on 4 vCPUs (Intel Xeon).", "r²SCAN+rVV10 relaxation (8 atoms, 250 k-points, 6 steps): 13 s on 16 vCPUs (Intel Xeon).", "r²SCAN+rVV10 single point with band energies (8 atoms, 72 k-points, bands at 126 k-points): 4 s on 16 vCPUs (Intel Xeon).", "r²SCAN+rVV10 single point with band energies (8 atoms, 72 k-points, bands at 19 k-points): 8 s on 4 vCPUs (Intel Xeon).", "Together these used 8.5 vCPU-minutes."]}}